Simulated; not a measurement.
{"formula": "C2H4AgN5O5", "space_group": "Cc", "property": "Seebeck coefficient against doping and temperature", "of": {"carriers": "holes"}, "method": {"name": "Boltzmann equation at a constant relaxation time, on HSE06's bands with spin–orbit coupling, as our own script fitted them to its levels and r²SCAN's", "program": "The DFT code and BoltzTraP2 26.3.1", "known_error": "In our only tests with gaps over 1 eV in r²SCAN, on three oxides and TiCoSb, whose gaps reach 2.2 eV, it fell short of all 14 measured coefficients, typically by a third."}, "notes": ["BoltzTraP2 interpolated the bands from 90 k-points that symmetry leaves distinct, and misses further points near the edges by about 1 meV.", "Each mass is that of one parabolic band with as many holes and the same conductivity or Seebeck coefficient.", "The values without an axis are for grains of all orientations side by side. In so low a symmetry the axes are the conductivity's principal ones, which are found anew at each doping and temperature.", "While one sign of carrier conducts, the coefficient depends on how the relaxation time changes with energy, and not on its length. The second set of values has scattering in proportion to the density of states, which in doped crystals missed measurements by more, nearly always falling short, and sometimes had the wrong sign.", "Doping only moves the Fermi level in the static crystal's bands, which is crude at 10²¹ per cm³. Phonon drag and polarons are left out, and whether the crystal can be so doped or so heated isn't calculated.", "The remaining notes are on the crystal's structure and ground state.", "r²SCAN+rVV10 puts Cu's and Ag's filled d levels too high, so such a compound's gap is typically 0.6 to 1.1 eV too narrow, and can close."], "caution": "Some of these results are doubtful; see the notes after them.", "structure": {"cell": {"a": 9.92, "b": 12.401, "c": 5.358, "beta": 91.79}, "sites": [["Ag", "4a", -0.0053, 0.0867, -0.0057], ["C", "4a", 0.0799, 0.3245, 0.7015], ["C", "4a", 0.187, 0.3999, 0.3729], ["O", "4a", 0.0647, 0.2827, 0.9048], ["O", "4a", 0.101, 0.106, 0.506], ["O", "4a", 0.2229, 0.0389, 0.0064], ["O", "4a", 0.2763, 0.425, 0.2306], ["O", "4a", 0.3197, 0.1181, 0.5049], ["N", "4a", 0.051, 0.4166, 0.3408], ["N", "4a", 0.203, 0.3495, 0.6004], ["N", "4a", 0.215, 0.0631, 0.5066], ["N", "4a", 0.3277, 0.3315, 0.7167], ["N", "4a", 0.4849, 0.1423, 0.0272], ["H", "4a", 0.0094, 0.4049, 0.1661], ["H", "4a", 0.3234, 0.3582, 0.8969], ["H", "4a", 0.3456, 0.2505, 0.7129], ["H", "4a", 0.3961, 0.1085, 0.0815]], "relaxed_in": "r²SCAN+rVV10", "starting_structure": "a measured one from the Crystallography Open Database"}, "values": {"net_doping_per_cm3": [1e+18, 1e+19, 1e+20, 1e+21], "seebeck_coefficient_microvolt_per_K": {"300 K": [727, 528, 333, 152], "600 K": [793, 595, 397, 199], "900 K": [819, 620, 422, 222]}, "seebeck_coefficient_with_scattering_by_density_of_states_microvolt_per_K": {"300 K": [644, 446, 251, 85], "600 K": [748, 550, 353, 163], "900 K": [797, 599, 401, 206]}, "seebeck_coefficient_by_axis_microvolt_per_K": {"best conducting": {"300 K": [742, 544, 347, 158], "600 K": [794, 596, 398, 198], "900 K": [820, 622, 423, 223]}, "second": {"300 K": [689, 491, 294, 114], "600 K": [769, 571, 373, 221], "900 K": [832, 634, 435, 234]}, "third": {"300 K": [744, 546, 352, 186], "600 K": [816, 618, 420, 177], "900 K": [800, 602, 403, 204]}}, "conductivity_over_relaxation_time_1e18_per_ohm_m_s": {"300 K": [0.002, 0.02, 0.19, 1.5], "600 K": [0.0011, 0.011, 0.11, 1.0], "900 K": [0.00083, 0.0083, 0.082, 0.76]}, "conductivity_over_relaxation_time_by_axis_1e18_per_ohm_m_s": {"best conducting": {"300 K": [0.0032, 0.032, 0.31, 2.7], "600 K": [0.0019, 0.019, 0.19, 1.7], "900 K": [0.0014, 0.014, 0.14, 1.3]}, "second": {"300 K": [0.0018, 0.018, 0.17, 1.1], "600 K": [0.00079, 0.0079, 0.077, 0.68], "900 K": [0.00057, 0.0057, 0.056, 0.54]}, "third": {"300 K": [0.001, 0.01, 0.1, 0.84], "600 K": [0.00072, 0.0072, 0.072, 0.65], "900 K": [0.00052, 0.0052, 0.051, 0.46]}}, "fermi_level_below_the_valence_band_top_eV": {"300 K": [-0.16, -0.1, -0.04, 0.03], "600 K": [-0.39, -0.27, -0.15, -0.02], "900 K": [-0.63, -0.45, -0.27, -0.08]}, "conductivity_mass_in_electron_masses": {"300 K": [14, 14, 14, 18], "600 K": [25, 25, 25, 28], "900 K": [34, 34, 34, 37]}, "seebeck_mass_in_electron_masses": {"300 K": [6.1, 6.1, 6.1, 6.2], "600 K": [5.1, 5.1, 5.1, 4.7], "900 K": [4.1, 4.1, 4.1, 3.9]}, "highest_power_factor_over_relaxation_time_1e10_W_per_m_K2_s": {"300 K": 3.7, "600 K": 4.0, "900 K": 3.7}, "doping_at_that_power_factor_per_cm3": {"300 K": 7e+20, "600 K": 1e+21, "900 K": 1e+21}, "seebeck_coefficient_at_that_power_factor_microvolt_per_K": {"300 K": 174, "600 K": 199, "900 K": 222}, "gap_of_these_bands_eV": 4.54}, "ground_state": {"method": "r²SCAN+rVV10", "program": "dft", "energy_above_hull_meV_per_atom": 408, "magnetic_order": "none"}, "notes_on_the_results": {"notes": ["The holes are so heavy that they may hop rather than move in bands, which the calculation assumes.", "The bands are r²SCAN's, corrected by a fit to HSE06's own levels at 36 k-points. Near the edges the fit misses a point that is left out of it by about 5 meV, on average.", "The bands have a gap of 4.54 eV, against a gap of 3.16 eV in r²SCAN with spin–orbit coupling.", "Within 0.3 eV of their top, the valence bands have maxima at a point near k = (0, 0.42, 0) (2 valleys, in one spin–orbit branch), at Γ (one valley, in one spin–orbit branch, 0.04 eV lower) and at Γ (one valley, 0.08 eV lower). Here k is in the reciprocal axes of the conventional cell. Valleys with a barrier of under 15 meV between them count as one. Where the coupling parts the spins, a valley that is named for a point may lie beside it.", "The highest power factor is sought among the dopings of 10¹⁷ to 10²¹ per cm³ that give the coefficient the carriers' own sign, and leave the Fermi level within 0.5 eV of the gap. At 600 and 900 K it is still rising at one of those limits.", "The remaining notes are on the crystal's structure and ground state.", "Its volume ends 6% smaller than in the measured structure from which it began. The calculation leaves out thermal and zero-point expansion."]}, "run_times": {"this_property": ["r²SCAN single point (34 atoms, 30 k-points): 20 s on 4 vCPUs (AMD EPYC).", "r²SCAN single point (34 atoms, 120 k-points): 15 s on 16 vCPUs (AMD EPYC).", "r²SCAN single point with band energies, 3 runs (34 atoms, 30 k-points): from 17 s (bands at 54 k-points) to 22 s (bands at 17 k-points) on 16 vCPUs, summing to 59 s.", "r²SCAN+SOC single point with band energies, 4 runs (34 atoms, 30 k-points): from 35 s (bands at 6 k-points) to 88 s (bands at 79 k-points) on 16 vCPUs (Intel Xeon), summing to 3.7 min.", "Gaussian-process model of a hybrid's correction to the bands, 3 runs: 1 to 2 s each on 4 vCPUs (AMD EPYC), summing to 5 s.", "HSE06+SOC single point with band energies, 3 runs (34 atoms, 12 k-points, light settings): from 2.8 min (bands at 9 k-points) to 6.0 min (bands at 12 k-points) on 32 vCPUs (Intel Xeon), summing to 12 min.", "BoltzTraP2, band interpolation and Boltzmann transport (34 atoms, 26 bands, 90 irreducible k-points): 6 s on 4 vCPUs (AMD EPYC).", "BoltzTraP2, band interpolation and search for valleys (34 atoms, 26 bands, 90 irreducible k-points): 2 s on 4 vCPUs (AMD EPYC).", "Together these used 7.5 vCPU-hours."]}}